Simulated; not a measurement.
{"series": "Ir(EtCp)(CO)2* + O* → Ir(cyclo[C(CHCH3)CHCHCHCH])(CO)2* + OH* (EtCp is ethylcyclopentadienyl, C7H9) on Ir(111)", "what_changes": "the layer that covers the face", "about": "These values are gathered from the members' own records, and the series may have further members that aren't given here. A pair of members is compared in the methods that have both. The methods disagree on it if two put it in opposite orders, each by more than any stated margin, and it's otherwise too close to tell if one is within that margin. Signs are counted likewise. A percentage is null where the mean size is within the margin. Agreement between methods doesn't show that they're right.", "quantities": [{"quantity": "the top above the reactants, in eV", "methods_and_checks": ["Plane-wave PAW DFT. rev-vdW-DF2 made the structures and vibrations, from starts that learned potentials proposed, and r²SCAN+rVV10, optB88-vdW and RPBE are single points on those structures. optB88-vdW is close kin to rev-vdW-DF2, so their agreement shows little. RPBE has no dispersion, so it binds large fragments too weakly, to the slab and to each other. A star marks what is adsorbed. Energies are electronic, with no zero-point energy unless they say so. PET-MAD ran with D3 dispersion. A covered cell keeps its whole layer, and no barrier to getting through that is counted. Against 15 barriers of small molecules on Ru, Rh, Ir and NiAl, derived from measurements (three are those of functionals that match molecular beams, one of them RPBE), the mean absolute error was 0.41 eV (46% of the mean size) in rev-vdW-DF2, 0.50 (55%) in r²SCAN+rVV10, 0.35 (39%) in optB88-vdW and 0.16 (18%) in RPBE. On average rev-vdW-DF2 put the 7 from the gas 0.56 eV (77%) too low, the 5 splittings on the surface 0.29 eV (31%) too low and the 3 recombinations 0.28 eV (22%) too high. In rev-vdW-DF2, 29 differences between them of over 0.2 eV (0.87 on average) were 58% off, and 86% had the right sign. So rev-vdW-DF2 missed our pass mark (0.2 eV and 25%, with differences under 50% off and 85% right in sign). RPBE met it. Trends between faces are barely tested. No measured case had a halogen, a precursor or a large ligand, or was on Mo or a silicide. That check is of clean faces. Among spectators only two values were checked, water's binding among O on Ru and CO's barrier to burning among O on Rh (with 0.44 of a layer, against the measured 0.5), and the mean absolute error was 0.18 eV (20% of the mean size) in rev-vdW-DF2, 0.33 (37%) in r²SCAN+rVV10, 0.18 (21%) in optB88-vdW and 0.27 (30%) in RPBE. These are too few for a pass."], "members": [{"member": "none", "rev-vdW-DF2": 1.15, "r²SCAN+rVV10": 1.17, "optB88-vdW": 1.2, "RPBE": 1.14}, {"member": "O*, 12 in the cell, or 7.4 a nm²", "note": "Its own record lists doubts.", "rev-vdW-DF2": 1.18, "r²SCAN+rVV10": 1.15, "optB88-vdW": 1.14, "RPBE": 1.5}], "agreement": {"margin": 0.05, "all methods but RPBE": {"on_each_member's_sign": {"agree": 2, "disagree": 0}, "on_each_pair's_order": {"agree": 0, "disagree": 0, "too_close_to_tell": 1}}, "all methods": {"on_each_member's_sign": {"agree": 2, "disagree": 0}, "on_each_pair's_order": {"agree": 0, "disagree": 1}}, "r²SCAN+rVV10 against rev-vdW-DF2": {"on_each_member's_sign": {"agree": 2, "disagree": 0}, "on_each_pair's_order": {"agree": 0, "disagree": 0, "too_close_to_tell": 1}, "mean_difference": -0.005, "mean_absolute_difference_as_percent_of_the_mean_size": 2.1, "mean_absolute_difference_in_changes_between_members_as_percent_of_their_mean_size": null}, "optB88-vdW against rev-vdW-DF2": {"on_each_member's_sign": {"agree": 2, "disagree": 0}, "on_each_pair's_order": {"agree": 0, "disagree": 0, "too_close_to_tell": 1}, "mean_difference": 0.005, "mean_absolute_difference_as_percent_of_the_mean_size": 3.9, "mean_absolute_difference_in_changes_between_members_as_percent_of_their_mean_size": null}, "RPBE against rev-vdW-DF2": {"on_each_member's_sign": {"agree": 2, "disagree": 0}, "on_each_pair's_order": {"agree": 0, "disagree": 0, "too_close_to_tell": 1}, "mean_difference": 0.155, "mean_absolute_difference_as_percent_of_the_mean_size": 14.2, "mean_absolute_difference_in_changes_between_members_as_percent_of_their_mean_size": null}}}]}